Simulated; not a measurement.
{"formula": "La2ZnInSe5", "space_group": "Cmc2_1", "property": "plasma frequency and Fermi velocity", "method": {"name": "r²SCAN+rVV10", "program": "The DFT code and BoltzTraP2 26.3.1", "known_error": "In our tests on 28 metals, its plasma frequencies missed the measured ones by 13% in the median and were mostly too high, most of all in the magnets Fe and FeSn, at 1.7 and 2.6 times the measured."}, "notes": ["BoltzTraP2 interpolated the bands from 1602 irreducible k-points. The sums over the Fermi surface are at 300 K, without spin–orbit coupling. The plasma frequency is Drude's, unscreened. All electrons are taken to have one mean free path λ, which isn't calculated. Correlations that make electrons heavier are left out."], "caution": "The crystal's structure or ground state is in some doubt; see the notes after the results.", "values": {"plasma_frequency_eV": 1.85, "rms_fermi_velocity_1e5_m_per_s": 2.98, "resistivity_times_mean_free_path_1e-16_ohm_m2": 45.3, "lowest_plasma_frequency_eV": 1.65, "highest_plasma_frequency_eV": 2.11, "resistivity_times_mean_free_path_along_best_axis_1e-16_ohm_m2": 37.0, "resistivity_times_mean_free_path_along_worst_axis_1e-16_ohm_m2": 55.9}, "structure": {"cell": {"a": 4.132, "b": 17.488, "c": 12.509}, "sites": [["La", "4a", 0, 0.1157, 0], ["La", "4a", 0, 0.1283, 0.3543], ["Zn", "4a", 0, 0.454, 0.2694], ["In", "4a", 0, 0.1841, 0.6578], ["Se", "4a", 0, 0.0127, 0.6784], ["Se", "4a", 0, 0.2921, -0.0003], ["Se", "4a", 0, 0.3173, 0.3313], ["Se", "4a", 0, 0.3423, 0.6762], ["Se", "4a", 0, 0.4879, 0.9452]], "relaxed_in": "r²SCAN+rVV10", "starting_structure": "a calculated one from the Alexandria database"}, "ground_state": {"method": "r²SCAN+rVV10", "program": "dft", "energy_above_hull_meV_per_atom": 81, "magnetic_order": "none"}, "notes_on_the_results": {"notes": ["The plasma frequency is 2.11 eV along c, 1.77 along b and 1.65 along a, with a root mean square of 1.85. On their own k-mesh, these sums have 0.37 states per eV and atom at the Fermi level.", "The resistivity times λ is 37.0 × 10⁻¹⁶ Ω m² along c, 47.0 along b and 55.9 along a, with a harmonic mean of 45.3.", "The remaining notes are on the crystal's structure and ground state.", "The crystal's relaxation moved far from the starting structure."]}, "run_times": {"this_property": ["r²SCAN+rVV10 single point with band energies, 10 runs (18 atoms, 120 k-points): from 52 s (bands at 48 k-points) to 6.7 min (bands at 801 k-points) on 16 vCPUs, summing to 28 min.", "BoltzTraP2, band interpolation and Boltzmann transport, 5 runs (18 atoms, 4 bands): from 2 s (48 irreducible k-points) to 16 s (1,602 irreducible k-points) on 4 vCPUs (AMD EPYC), summing to 26 s.", "Together these used 7.5 vCPU-hours."]}}